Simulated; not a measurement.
{"formula": "SrCaCoN2", "space_group": "C2/m", "property": "magnetic ordering temperature, exchange couplings and magnons", "method": {"name": "r²SCAN linear response, with a classical Monte Carlo", "program": "The DFT code and UppASD 6.0.2", "known_error": "On insulators it came within a fifth of the measured ordering temperature for 10 of 16 in our first test, but within a quarter for only 3 of 11 in a second, where it gave 0.5 to 5 times the measured one."}, "notes": ["These values belong to the calculated collinear order, which may well not be the real one, and another order would have others.", "The spins are turned slightly, with all the electrons free to relax, and the energy is mapped on E = −Σ J e·e over pairs of unit vectors, so a positive J favours parallel spins.", "The response is on a k-mesh of 105 points, with 212 empty bands and a smearing of 0.05 eV.", "The model leaves out anisotropy, which can hold a collinear order against a small gain.", "The Curie–Weiss temperature is much rougher than an ordering temperature, and can have the wrong sign where couplings compete.", "A coupling's neighbours are the number of such pairs that an atom of its first site has, on average.", "With the same couplings, quantum spins S would have mean-field and Curie–Weiss temperatures (S + 1)/S times as large as these classical ones.", "An element's sites are numbered as they come in the structure.", "The remaining notes are on the crystal's structure and ground state.", "r²SCAN can choose the wrong magnetic order, or give one to a crystal that really has none."], "caution": "Some of these results are doubtful; see the notes after them.", "values": {"neel_temperature_K": null, "mean_field_temperature_K": null, "curie_weiss_temperature_K": -810, "model_keeps_the_order": false, "magnon_bandwidth_meV": null, "mean_spins_with_what_they_induce_μB": {"Co": 2.06}, "chief_couplings": [{"pair": "Co–Co", "distance_Å": 2.37, "neighbours": 1, "spins": "opposed", "J_meV": -200.2}, {"pair": "Co–Co", "distance_Å": 4.99, "neighbours": 2, "spins": "parallel", "J_meV": -3.2}, {"pair": "Co–Co", "distance_Å": 5.12, "neighbours": 2, "spins": "parallel", "J_meV": 2.0}, {"pair": "Co–Co", "distance_Å": 6.85, "neighbours": 1, "spins": "opposed", "J_meV": -2.4}]}, "structure": {"cell": {"a": 11.539, "b": 4.99, "c": 7.439, "beta": 127}, "sites": [["Sr", "4i", 0.0669, 0, 0.2934], ["Ca", "4i", 0.3186, 0, 0.9399], ["Co", "4i", 0.3713, 0, 0.3739], ["N", "4i", 0.1915, 0, 0.1033], ["N", "4i", 0.4777, 0, 0.6769]], "relaxed_in": "r²SCAN", "starting_structure": "a calculated one, made by putting other elements into a structure from the Materials Project or the Crystallography Open Database and relaxing it with the learned potential PET-OMat"}, "ground_state": {"method": "r²SCAN", "program": "dft", "energy_above_hull_meV_per_atom": 42, "magnetic_order": "antiferromagnetic"}, "notes_on_the_results": {"notes": ["In this calculation it is an insulator. The moments on N1 (0.14 μB) and N2 (0.13 μB) count as induced, and not as spins.", "All of one atom's couplings add up to: Co +205 meV. In such a sum each counts as positive where it favours this order. The model fades them out between 7 and 14 Å, and each sum is of the faded ones, though the chief couplings are given whole. In the model, parallel spins lie 207 meV per spin above this order, with the structure held.", "Cooled in UppASD, the model ends in a spiral or canted state, 2.4 meV per spin below this order. That gain is 2.3% of the cooled state's energy. In that state the Co–Co pairs at 4.99 Å that are parallel in this order have a mean cosine of −0.81, and the Co–Co pairs at 5.53 Å that are opposed in this order have a mean cosine of +0.81.", "In a classical Monte Carlo (UppASD) the cooled state orders at 42 K, against 811 K in mean field. Since that state isn't the collinear order that was calculated, neither of its temperatures is given as a value.", "The remaining notes are on the crystal's structure and ground state.", "Without a U, the gap in r²SCAN of a compound with moments on an open d shell can be several times too narrow."]}, "run_times": {"this_property": ["r²SCAN single point (20 atoms, 48 k-points, spin-polarised, light settings): 11 s on 16 vCPUs (AMD EPYC).", "r²SCAN single point with exchange couplings (20 atoms, 105 k-points, spin-polarised): 10 min on 16 vCPUs (AMD EPYC).", "UppASD, classical Heisenberg Monte Carlo temperature scan with the model's ground state (4 spins and 272 couplings per cell, supercells of some thousands of spins): 26 s on 16 vCPUs (AMD EPYC).", "Together these used 2.9 vCPU-hours."]}}